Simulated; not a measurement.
{"formula": "TaNbRu2Sb2", "space_group": "Pm", "property": "relaxed structure and formation energy", "method": {"name": "r²SCAN", "program": "dft", "known_error": "On compounds other than oxides and halides in our tests, it missed measured formation enthalpies by 0.06 eV per atom and volumes by 1.6% on average. Its competing phases and elements may have used any of our builds. Put on one zero, their energies agreed within 0.13 meV per atom in nine of ten, but about one magnetic run in fifty ended in another state."}, "notes": ["A learned potential took the relaxation's first steps, and DFT finished it. No distortion of lower symmetry was looked for, except any that an order of spins or orbitals brings, so the crystal may be unstable against one.", "The values with spin–orbit coupling rest on a further run, with no atom moved. All the others leave it out.", "The hull is built from a list of measured and predicted phases of these elements, in the same method. Most of those were relaxed by a learned potential and then loosely by DFT, which in a few left the potential's cell as it was.", "In our tests the cohesive energies of 22 transition metals missed by 0.4 eV per atom on average, and a compound carries its elements' errors in proportion.", "A label such as Ta1 counts that element's sites, in the structure's order.", "The formation energy is relative to bcc Ta, bcc Nb, hcp Ru and rhombohedral Sb.", "Our list of phases has no other structure of this formula, so none was compared."], "caution": "Some of these results are doubtful; see the notes after them.", "values": {"formation_energy_eV_per_atom": -0.499, "energy_above_hull_meV_per_atom": 0, "cohesive_energy_eV_per_atom": 5.84, "band_gap_eV": 0.65, "gap_is_direct": false, "least_direct_gap_eV": 0.9, "density_g_per_cm3": 10.23, "volume_Å3_per_atom": 19.46, "magnetic_order": "none", "formation_energy_with_spin_orbit_eV_per_atom": -0.495, "band_gap_with_spin_orbit_eV": 0.64, "least_direct_gap_with_spin_orbit_eV": 0.87, "dimensions_of_bonding": 3, "is_polar": true, "nearest_neighbours_Å": {"Ru–Sb": 2.66, "Ta–Ru": 2.66, "Nb–Ru": 2.67}, "neighbours": {"Ta1, Ta2, Ta3 and Ta4": "4 Ru at 2.66 to 2.67 Å and 6 Sb at 3.08 Å", "Nb1, Nb2, Nb3 and Nb4": "4 Ru at 2.67 Å and 6 Sb at 3.08 Å", "Ru1": "4 Sb (2 at 2.66 and 2 at 2.67 Å) and 4 Ta at 2.67 Å", "Ru2, Ru4 and Ru8": "1 Ta at 2.66 Å, 4 Sb at 2.66 to 2.68 Å and 3 Nb at 2.67 Å", "Ru3, Ru5 and Ru7": "2 Ta at 2.66 Å, 4 Sb at 2.66 to 2.67 Å and 2 Nb at 2.67 Å", "Ru6": "4 Sb (1 at 2.66 and 3 at 2.67 Å), 3 Ta (1 at 2.66 and 2 at 2.67 Å) and 1 Nb at 2.67 Å", "Sb1 and Sb7": "4 Ru at 2.66 to 2.68 Å, 4 Nb at 3.08 Å and 2 Ta at 3.08 Å", "Sb2 and Sb8": "4 Ru at 2.66 to 2.67 Å, 4 Ta at 3.08 Å and 2 Nb at 3.08 Å", "Sb3": "4 Ru at 2.67 Å, 1 Ta at 3.08 Å and 5 Nb at 3.08 Å", "Sb4 and Sb5": "4 Ru at 2.66 to 2.67 Å, 3 Ta at 3.08 Å and 3 Nb at 3.08 Å", "Sb6": "4 Ru (2 at 2.66 and 2 at 2.67 Å), 5 Ta at 3.08 Å and 1 Nb at 3.08 Å"}, "lowest_mixture_of_other_formulas": [{"formula": "NbRuSb", "space_group": "F-43m", "share_of_atoms": 0.5, "formation_energy_eV_per_atom": -0.531, "structure_is_from": "the Materials Project"}, {"formula": "TaRuSb", "space_group": "F-43m", "share_of_atoms": 0.5, "formation_energy_eV_per_atom": -0.465, "structure_is_from": "the Materials Project"}], "energy_above_that_mixture_meV_per_atom": -1}, "structure": {"cell": {"a": 8.709, "b": 4.354, "c": 13.063, "beta": 109.47}, "sites": [["Ta", "1a", 0, 0, 0], ["Ta", "1a", 0.2499, 0, 0.5], ["Ta", "1a", 0.5, 0, 0.0001], ["Ta", "1b", 0.125, 0.5, 0.75], ["Nb", "1a", 0.7503, 0, 0.5003], ["Nb", "1b", 0.3749, 0.5, 0.2501], ["Nb", "1b", 0.6252, 0.5, 0.7503], ["Nb", "1b", 0.8751, 0.5, 0.25], ["Ru", "1a", 0.1876, 0, 0.8751], ["Ru", "1a", 0.437, 0, 0.3753], ["Ru", "1a", 0.6877, 0, 0.8756], ["Ru", "1a", 0.9383, 0, 0.3753], ["Ru", "1b", 0.0623, 0.5, 0.1245], ["Ru", "1b", 0.3118, 0.5, 0.625], ["Ru", "1b", 0.5622, 0.5, 0.1245], ["Ru", "1b", 0.8134, 0.5, 0.6255], ["Sb", "1a", 0.125, 0, 0.25], ["Sb", "1a", 0.3748, 0, 0.7501], ["Sb", "1a", 0.6249, 0, 0.25], ["Sb", "1a", 0.8754, 0, 0.7503], ["Sb", "1b", 0.0004, 0.5, 0.5002], ["Sb", "1b", 0.25, 0.5, -0.0001], ["Sb", "1b", 0.4998, 0.5, 0.5002], ["Sb", "1b", 0.75, 0.5, 0.0001]], "relaxed_in": "r²SCAN", "before_relaxation": {"source": "a calculated one from the Open Quantum Materials Database", "space_group": "Pm", "cell": {"a": 8.751, "b": 4.376, "c": 13.127, "beta": 109.47}, "sites": [["Ta", "1a", 0, 0, 0], ["Ta", "1a", 0.25, 0, 0.4999], ["Ta", "1a", 0.5002, 0, 0.0001], ["Ta", "1b", 0.125, 0.5, 0.7499], ["Nb", "1a", 0.7502, 0, 0.5001], ["Nb", "1b", 0.3751, 0.5, 0.2501], ["Nb", "1b", 0.6252, 0.5, 0.7501], ["Nb", "1b", 0.8751, 0.5, 0.25], ["Ru", "1a", 0.1876, 0, 0.875], ["Ru", "1a", 0.4371, 0, 0.3752], ["Ru", "1a", 0.6879, 0, 0.8755], ["Ru", "1a", 0.9383, 0, 0.3753], ["Ru", "1b", 0.0623, 0.5, 0.1246], ["Ru", "1b", 0.3119, 0.5, 0.6248], ["Ru", "1b", 0.5624, 0.5, 0.1245], ["Ru", "1b", 0.8133, 0.5, 0.6253], ["Sb", "1a", 0.1251, 0, 0.2501], ["Sb", "1a", 0.3751, 0, 0.75], ["Sb", "1a", 0.6251, 0, 0.25], ["Sb", "1a", 0.8751, 0, 0.7499], ["Sb", "1b", 0.0001, 0.5, 0.5], ["Sb", "1b", 0.2501, 0.5, 0.0001], ["Sb", "1b", 0.5, 0.5, 0.4999], ["Sb", "1b", 0.7501, 0.5, 0]]}}, "notes_on_the_results": {"notes": ["With a gap as narrow as this crystal's, r²SCAN can put the wrong valley lowest, as it does in Ge.", "The relaxed crystal is itself among the listed phases, one from OQMD.", "No moments survive from a start with parallel spins.", "The band gap is indirect, from the zone-boundary point k = (0, 0, 0.5) to the zone-boundary point k = (0, 0.5, 0.5). The least direct gap lies at a point near k = (0, 0, 0.23). Here k is in the reciprocal axes of the conventional cell.", "Without spin–orbit coupling, a narrow gap in r²SCAN of a compound of Sb, Te, Hg or Tl can be too wide as well as too narrow."]}, "run_times": {"relaxation_and_ground_state": ["The learned potential PET-MAD, first guess at the structure, which DFT may not use (24 atoms): 15 s on 4 vCPUs (AMD EPYC).", "r²SCAN single point, 2 runs (24 atoms): 29 s (24 k-points) and 57 s (18 k-points, spin-polarised) on 4 vCPUs (AMD EPYC).", "r²SCAN single point, 2 runs (24 atoms): 28 s (100 k-points) and 44 s (144 k-points) on 16 vCPUs (AMD EPYC).", "r²SCAN relaxation (24 atoms, 48 k-points, 4 steps): 27 s on 16 vCPUs (AMD EPYC).", "r²SCAN single point with band energies, 3 runs (24 atoms, 48 k-points): from 22 s (bands at 10 k-points) to 69 s (bands at 99 k-points) on 16 vCPUs (AMD EPYC), summing to 2.0 min.", "r²SCAN+SOC single point with band energies (24 atoms, 24 k-points, bands at 13 k-points): 61 s on 16 vCPUs (AMD EPYC).", "Together these used 82 vCPU-minutes."]}}